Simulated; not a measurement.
{"formula": "RbCuHgSe2", "space_group": "P2/c", "property": "orbital make-up of the electronic states", "method": {"name": "r²SCAN+rVV10, with Löwdin's projections of the states", "program": "our DFT code", "known_error": "In our tests on 61 crystals, our DFT code and VASP agreed within 0.05 eV on a centre and 1 point on a share nine times in ten, but another choice of orbitals often changes a share by 10 to 60% of itself, and typically moves a centre by 0.1 eV, or by 0.3 for an early metal's d and 0.7 for a metal's p."}, "notes": ["Our DFT code projects the states on free atoms' orbitals, made orthogonal by Löwdin's method, and our own script averages over energy, so counts and shares are approximate.", "A shell's centre is the mean energy of the middle 80% of its filled states, over all its element's atoms, and its marks are the means around their 10% and 90% points. Its count includes its share of the bonds, so a formally empty shell has one too.", "Energies are from the valence-band top, and states are counted down to −12 eV, or −17 for Rb 4p, Hg 5d and Se 4p. A shell may have gaps between its marks, so its centre is a mean and needn't be a level. Weight in a distant band can pull a mark far out, and the centre too.", "The shares of the highest filled and the lowest empty state are means over any states that are degenerate with them. Those within 0.3 eV can differ, since a flatter band nearby can outweigh that state.", "These states are calculated without spin–orbit coupling, which would split Hg 5d, Rb 4p and Se 4p.", "The remaining notes are on the crystal's structure and ground state.", "r²SCAN+rVV10 puts Cu's and Ag's filled d levels too high, so such a compound's gap is typically 0.6 to 1.1 eV too narrow, and can close."], "caution": "Some of these results are doubtful; see the notes after them.", "structure": {"cell": {"a": 7.56, "b": 5.802, "c": 6.584, "beta": 109.05}, "sites": [["Rb", "2e", 0, 0.2571, 0.25], ["Cu", "2b", 0.5, 0.5, 0], ["Hg", "2f", 0.5, 0.0831, 0.25], ["Se", "4g", 0.2691, 0.2366, 0.8785]], "relaxed_in": "r²SCAN+rVV10", "starting_structure": "a calculated one from the Alexandria database"}, "values": {"filled_shells": {"Rb 4p": {"electrons_per_atom": 6.0, "centre_eV": -11.14, "lower_mark_eV": -11.2, "upper_mark_eV": -11.1}, "Cu 3d": {"electrons_per_atom": 9.8, "centre_eV": -1.66, "lower_mark_eV": -3.0, "upper_mark_eV": -0.7}, "Hg 5d": {"electrons_per_atom": 10.0, "centre_eV": -6.85, "lower_mark_eV": -7.2, "upper_mark_eV": -5.9}, "Se 4p": {"electrons_per_atom": 5.0, "centre_eV": -2.34, "lower_mark_eV": -5.1, "upper_mark_eV": -0.5}}, "shares_within_0.3_eV_of_the_valence_band_top_percent": {"Se 4p": 60, "Cu 3d": 31, "Hg 5d": 3, "the rest": 5}, "shares_within_0.3_eV_of_the_conduction_band_bottom_percent": {"Se 4p": 41, "Hg 5d": 1, "Cu 3d": 1, "the rest": 57}, "shares_of_the_highest_filled_state_percent": {"Se 4p": 66, "Cu 3d": 26, "Hg 5d": 5, "the rest": 2}, "shares_of_the_lowest_empty_state_percent": {"Se 4p": 40, "Hg 5d": 2, "the rest": 58}}, "ground_state": {"method": "r²SCAN+rVV10", "program": "our DFT code", "energy_above_hull_meV_per_atom": 63, "magnetic_order": "none"}, "notes_on_the_results": {"notes": ["The highest energy at which Rb 4p holds most of the states is −10.98 eV, and the next band begins 3.65 eV above that.", "The rest of the states lies in shells that aren't named, such as most elements' outer s, or in no orbital, as between the atoms. At the conduction-band bottom it is so large that the named shells are a poor description. Most metals' empty p shells aren't projected on, so their neighbours' counts and shares take in part of that weight."]}, "run_times": {"this_property": ["Our DFT code, r²SCAN+rVV10 single point with density of states (10 atoms, 80 k-points, 720-point k-mesh for the density of states): 42 s on 16 vCPUs (Intel Xeon)."]}}